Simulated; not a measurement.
{"formula": "K2Pu2O7", "space_group": "C2/c", "property": "phonon spectrum", "method": {"name": "harmonic phonons by finite displacements in r²SCAN", "program": "The DFT code for the forces and phonopy 4.13 for the interpolation, with our own scripts for the force constants and sums", "known_error": "In our tests of r²SCAN on magnetic insulators, mostly with a U, the highest optical frequency at Γ, without any longitudinal shift, was typically 1% from the measured one and at worst 35% (17 crystals), and the entropy, which lacks the spins' part, up to 22% too low (4)."}, "notes": ["The force constants are from frozen waves at 6 distinct wavevectors, on a superlattice that is at least 15 Å across.", "The LO–TO splitting is from Born charges and ε∞ found by perturbation theory with PBEsol+U, on the crystal as relaxed in PBEsol+U, with a U of 4 eV on Pu, so the longitudinal modes and the highest frequency are less sure than the rest.", "The optical frequencies at Γ are without the shift of the longitudinal modes.", "The sums over the modes are given whether or not the crystal survives to each temperature, and leave out anharmonicity, thermal expansion and the spins' part.", "An instability between the calculated wavevectors could be missed, as could a weak one to a uniform strain.", "The Debye temperature is that of a Debye spectrum with the same mean frequency, and can lie far from the usual one, which rests on the sound waves.", "The dispersion's lines are in the reciprocal axes of the conventional cell, and run from Γ up to the wave that doubles the primitive cell. A point with * is interpolated, which is least sure for the lowest branches, and can make a real mode imaginary. At ζ = 0 the longitudinal modes have their shift for that direction.", "Wavevectors q are in the reciprocal axes of the conventional cell.", "The vibrations are calculated without spin–orbit coupling, which can shift them with such heavy atoms.", "We haven't tested the vibrations of any compound of Np, Pu, Am or Cm against measurement.", "The remaining notes are on the crystal's structure and ground state.", "A partly filled 5f shell has several states in r²SCAN, and a calculation can end in one that is up to 0.1 eV per atom above the lowest, with another gap and another ranking of the magnetic orders. An order of the 5f electrons can distort a crystal far more here than it really does: in our tests it strained a cubic one by 3.5%.", "r²SCAN puts the filled 5f levels of plutonium too high and the empty ones too low, so the real gap may be much wider than r²SCAN's, as it was by 1.5 to 2 eV in our tests of three dioxides.", "r²SCAN can choose the wrong magnetic order, or give one to a crystal that really has none."], "caution": "The crystal's structure or ground state is in some doubt; see the notes after the results.", "values": {"has_imaginary_modes": false, "highest_frequency_cm-1": 818, "optical_frequencies_at_gamma_cm-1": [65, 65, 67, 72, 76, 86, 89, 91, 93, 100, 107, 107, 110, 115, 117, 123, 133, 140, 144, 146, 154, 157, 168, 180, 197, 198, 204, 218, 233, 240, 262, 266, 280, 280, 281, 286, 289, 305, 306, 308, 311, 319, 326, 334, 335, 339, 356, 360, 372, 374, 380, 461, 468, 476, 479, 607, 610, 624, 634, 708, 710, 772, 775], "highest_longitudinal_frequency_at_gamma_cm-1": 817, "frequencies_at_zone_boundary_cm-1": {"q = (1, 0, 0)": [35, 58, 59, 66, 76, 78, 78, 80, 81, 85, 86, 96, 103, 104, 110, 113, 117, 121, 125, 134, 139, 151, 164, 166, 177, 177, 178, 181, 186, 208, 214, 225, 229, 246, 288, 288, 288, 294, 295, 303, 304, 317, 320, 320, 322, 332, 336, 345, 348, 351, 361, 370, 370, 419, 428, 438, 464, 477, 615, 631, 638, 644, 715, 727, 766, 807], "q = (1/2, 1/2, 0)": [42, 45, 49, 63, 69, 70, 71, 72, 84, 88, 94, 98, 99, 109, 111, 115, 121, 124, 126, 133, 138, 140, 144, 151, 158, 177, 180, 182, 182, 215, 227, 230, 246, 249, 271, 275, 283, 291, 295, 298, 307, 311, 315, 319, 323, 327, 334, 345, 346, 356, 367, 374, 376, 400, 445, 466, 478, 481, 609, 628, 629, 641, 706, 719, 787, 806], "q = (0, 0, 1/2)": [46, 46, 48, 48, 69, 69, 78, 78, 86, 86, 99, 99, 106, 106, 112, 112, 119, 119, 129, 129, 137, 137, 153, 153, 177, 177, 197, 197, 212, 212, 232, 232, 249, 249, 275, 275, 286, 286, 303, 303, 313, 313, 320, 320, 334, 334, 345, 345, 348, 348, 364, 364, 390, 390, 411, 411, 470, 470, 629, 629, 641, 641, 722, 722, 781, 781], "q = (1, 0, 1/2)": [46, 46, 50, 50, 70, 70, 79, 79, 89, 89, 95, 95, 108, 108, 113, 113, 128, 128, 131, 131, 144, 144, 154, 154, 175, 175, 176, 176, 201, 201, 231, 231, 260, 260, 276, 276, 298, 298, 308, 308, 314, 314, 326, 326, 330, 330, 335, 335, 352, 352, 365, 365, 377, 377, 393, 393, 529, 529, 612, 612, 644, 644, 707, 707, 780, 780], "q = (1/2, 1/2, 1/2)": [49, 50, 54, 59, 59, 70, 71, 82, 83, 93, 93, 96, 99, 103, 112, 123, 123, 125, 130, 137, 138, 142, 144, 155, 164, 176, 176, 195, 201, 209, 233, 244, 258, 258, 272, 284, 286, 293, 303, 308, 310, 314, 317, 323, 330, 332, 342, 344, 345, 362, 362, 368, 372, 377, 392, 430, 470, 503, 612, 628, 638, 646, 704, 722, 779, 804]}, "dispersion_cm-1": {"(ζ, 0, 0)": {"ζ = 0": [0, 0, 0, 65, 65, 67, 72, 76, 86, 89, 91, 95, 100, 107, 110, 114, 115, 118, 123, 133, 140, 144, 147, 154, 157, 168, 183, 197, 198, 204, 218, 233, 241, 262, 266, 280, 280, 281, 289, 289, 305, 306, 308, 311, 319, 330, 334, 339, 343, 356, 362, 372, 374, 380, 468, 473, 476, 530, 610, 624, 634, 679, 708, 710, 775, 788], "ζ = 1/2*": [30, 43, 52, 56, 63, 67, 76, 76, 78, 84, 92, 97, 104, 106, 113, 115, 119, 131, 135, 136, 139, 142, 142, 156, 167, 178, 179, 190, 197, 203, 215, 224, 244, 246, 277, 279, 284, 292, 292, 303, 303, 306, 314, 322, 328, 332, 335, 342, 346, 350, 359, 363, 381, 382, 438, 471, 476, 501, 610, 627, 640, 656, 716, 717, 771, 797], "ζ = 1": [35, 58, 59, 66, 76, 78, 78, 80, 81, 85, 86, 96, 103, 104, 110, 113, 117, 121, 125, 134, 139, 151, 164, 166, 177, 177, 178, 181, 186, 208, 214, 225, 229, 246, 288, 288, 288, 294, 295, 303, 304, 317, 320, 320, 322, 332, 336, 345, 348, 351, 361, 370, 370, 419, 428, 438, 464, 477, 615, 631, 638, 644, 715, 727, 766, 807]}, "(0, ζ, 0)": {"ζ = 0": [0, 0, 0, 65, 67, 71, 72, 77, 86, 89, 91, 93, 102, 107, 108, 115, 117, 119, 123, 133, 140, 145, 146, 154, 158, 173, 180, 197, 198, 204, 218, 233, 240, 262, 266, 280, 280, 281, 286, 289, 305, 307, 308, 316, 319, 326, 335, 339, 339, 357, 360, 374, 377, 380, 461, 476, 479, 513, 607, 624, 634, 650, 708, 710, 772, 817], "ζ = 1/2*": [40, 43, 58, 64, 72, 72, 73, 80, 82, 83, 89, 94, 96, 101, 112, 116, 119, 122, 123, 131, 134, 141, 152, 157, 160, 171, 181, 188, 204, 208, 215, 234, 236, 251, 279, 279, 283, 287, 295, 303, 304, 311, 313, 318, 325, 328, 334, 339, 348, 355, 355, 368, 375, 396, 446, 466, 479, 487, 615, 626, 630, 640, 708, 718, 779, 816], "ζ = 1": [35, 58, 59, 66, 76, 78, 78, 80, 81, 85, 86, 96, 103, 104, 110, 113, 117, 121, 125, 134, 139, 151, 164, 166, 177, 177, 178, 181, 186, 208, 214, 225, 229, 246, 288, 288, 288, 294, 295, 303, 304, 317, 320, 320, 322, 332, 336, 345, 348, 351, 361, 370, 370, 419, 428, 438, 464, 477, 615, 631, 638, 644, 715, 727, 766, 807]}, "(0, 0, ζ)": {"ζ = 0": [0, 0, 0, 65, 66, 67, 72, 76, 86, 89, 91, 94, 100, 107, 110, 110, 115, 121, 123, 133, 141, 144, 146, 154, 157, 168, 182, 197, 198, 204, 218, 233, 240, 262, 266, 280, 281, 281, 287, 289, 305, 306, 308, 311, 319, 327, 334, 339, 347, 356, 372, 374, 377, 380, 466, 468, 476, 522, 610, 624, 634, 679, 708, 710, 775, 778], "ζ = 1/4*": [26, 27, 55, 61, 65, 66, 70, 74, 84, 86, 89, 101, 105, 106, 109, 115, 117, 125, 129, 136, 138, 143, 146, 160, 170, 179, 186, 189, 211, 218, 227, 227, 240, 248, 268, 275, 278, 283, 284, 304, 304, 307, 313, 319, 333, 334, 335, 336, 348, 353, 360, 373, 378, 385, 444, 464, 471, 486, 616, 630, 636, 661, 715, 718, 777, 781], "ζ = 1/2": [46, 46, 48, 48, 69, 69, 78, 78, 86, 86, 99, 99, 106, 106, 112, 112, 119, 119, 129, 129, 137, 137, 153, 153, 177, 177, 197, 197, 212, 212, 232, 232, 249, 249, 275, 275, 286, 286, 303, 303, 313, 313, 320, 320, 334, 334, 345, 345, 348, 348, 364, 364, 390, 390, 411, 411, 470, 470, 629, 629, 641, 641, 722, 722, 781, 781]}}, "density_of_states": {"bin_width_cm-1": 50, "percent_of_modes": [3, 16, 16, 9, 7, 9, 15, 7, 2, 3, 1, 0, 6, 0, 3, 2, 1]}, "mean_frequency_cm-1": 278, "mean_frequency_by_element_cm-1": {"K": 121, "Pu": 157, "O": 357}, "debye_temperature_of_the_mean_frequency_K": 533, "widest_gap_cm-1": 39, "branch_groups": [{"branches": 62, "range_cm-1": [0, 687], "kinetic_energy_percent": {"O": 62, "K": 19, "Pu": 19}}, {"branches": 2, "range_cm-1": [704, 727], "kinetic_energy_percent": {"O": 98}}, {"branches": 2, "range_cm-1": [766, 818], "kinetic_energy_percent": {"O": 88, "Pu": 12}}], "zero_point_energy_meV_per_atom": 51.7, "vibrational_free_energy_meV_per_atom": {"50 K": 51, "100 K": 48, "200 K": 34, "298 K": 11, "600 K": -99, "1000 K": -301}, "vibrational_entropy_J_per_K_mol_atoms": {"50 K": 2.9, "100 K": 8.6, "200 K": 18.7, "298 K": 26.4, "600 K": 42.2, "1000 K": 54.5}, "isochoric_heat_capacity_J_per_K_mol_atoms": {"50 K": 5.4, "100 K": 11.2, "200 K": 17.9, "298 K": 20.8, "600 K": 23.7, "1000 K": 24.5}, "isochoric_specific_heat_at_298_K_J_per_g_K": 0.338, "mean_on_site_force_constant_N_per_m": {"K": 39, "Pu": 669, "O": 153}, "rms_displacement_along_one_axis_at_298_K_Å": {"K": 0.14, "Pu": 0.073, "O": 0.118}, "rms_displacement_along_one_axis_at_0_K_Å": {"K": 0.064, "Pu": 0.027, "O": 0.065}, "rms_displacement_by_axis_at_298_K_Å": {"K": {"a": 0.135, "b": 0.155, "c": 0.122}, "Pu": {"a": 0.071, "b": 0.078, "c": 0.067}, "O": {"a": 0.119, "b": 0.121, "c": 0.111}}}, "structure": {"cell": {"a": 13.639, "b": 8.091, "c": 8.085, "beta": 125.67}, "sites": [["K", "4a", 0, 0, 0], ["K", "4c", 0.25, 0.25, 0], ["Pu", "4b", 0, 0.5, 0], ["Pu", "4d", 0.25, 0.25, 0.5], ["O", "4e", 0, 0.5787, 0.25], ["O", "8f", 0.1203, 0.3338, 0.1604], ["O", "8f", 0.1364, 0.319, 0.5849], ["O", "8f", 0.168, 0.0541, 0.4137]], "relaxed_in": "r²SCAN", "starting_structure": "a calculated one from the Alexandria database"}, "ground_state": {"method": "r²SCAN", "program": "dft", "energy_above_hull_meV_per_atom": 40, "magnetic_order": "ferromagnetic", "kind_of_order_is_decided_in_this_method": false}, "notes_on_the_results": {"notes": ["The zone's boundary is listed only where a wave doubles the cell. The softest mode there has 66% of its kinetic energy on Pu and 31% on O. O moves furthest.", "The forces are those of its calculated ferromagnetic order at 0 K.", "The remaining notes are on the crystal's structure and ground state.", "The crystal's relaxation began in space group Imma with 22 atoms in the primitive cell, and didn't keep that symmetry.", "The crystal lies 40 meV per atom above another structure of this formula, one built by analogy with a form of K₂U₂O₇, in space group P-1.", "The ground state's moments on plutonium are the spins alone, without the orbital moments that spin–orbit coupling brings. The real moments on plutonium, and their order, may be quite different, or they may vanish.", "The magnetic order is undecided, since an order that lay near or below parallel spins in rougher runs has no final run on this structure."]}, "run_times": {"this_property": ["r²SCAN single point, 165 runs (spin-polarised): from 2.1 min (22 atoms, 192 k-points) to 77 min (44 atoms, 96 k-points) on 16 vCPUs, summing to 88 h.", "PBEsol+U single point, 4 runs (spin-polarised): from 62 s (22 atoms, 5×5×5 k-mesh) to 3.1 min (44 atoms, 64 k-points) on 16 vCPUs (Intel Xeon), summing to 8.6 min.", "PBEsol+U search for the lowest filling of the orbitals (44 atoms, 4 k-points, spin-polarised, light settings): 2.8 min on 16 vCPUs (Intel Xeon).", "PBEsol+U relaxation (44 atoms, 15 k-points, spin-polarised, 13 steps): 14 min on 16 vCPUs (Intel Xeon).", "PBEsol+U single point with band energies, 3 runs (22 atoms, 5×5×5 k-mesh, spin-polarised): from 52 s (bands at 30 k-points) to 70 s (bands at 10 k-points) on 16 vCPUs (Intel Xeon), summing to 3.0 min.", "PBEsol+U DFPT permittivity and Born charges with their ground state (22 atoms, 4×4×4 k-mesh, 4×4×4 k-mesh for the field's response in a reduced basis, spin-polarised): 7.4 min on 16 vCPUs (Intel Xeon).", "phonopy, phonon spectrum and thermal properties from given force constants (22 atoms): 7 s on 4 vCPUs (AMD EPYC).", "phonopy, phonon density of states from given force constants (22 atoms): 3 s on 4 vCPUs (AMD EPYC).", "phonopy, phonon dispersion from given force constants (22 atoms): 1 s on 4 vCPUs (AMD EPYC).", "Together these used 1413 vCPU-hours."]}}